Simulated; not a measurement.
{"formula": "LiCu2MnCl6", "space_group": "C2/c", "property": "orbital make-up of the electronic states", "method": {"name": "r²SCAN+U (U = 1.7 eV on Mn), with Löwdin's projections of the states", "program": "our DFT code", "known_error": "In our tests on eleven compounds of Cr to Ni, VASP's U, which acts on other orbitals than our DFT code's, gave the d states 1 to 9 points more of the valence edge, in one made the lowest empty state another band's, and moved the d states' centre up by up to 0.4 eV and the anion's p down by up to 0.6 in the five where those were compared, while another choice of orbitals often changes a share by 10 to 60% of itself."}, "notes": ["Our DFT code projects the states on free atoms' orbitals, made orthogonal by Löwdin's method, and our own script averages over energy, so counts and shares are approximate.", "A shell's centre is the mean energy of the middle 80% of its filled states, over all its element's atoms, and its marks are the means around their 10% and 90% points. Its count includes its share of the bonds, so a formally empty shell has one too.", "Energies are from the Fermi level, and states are counted down to −12 eV, or −17 for Cl 3p. A shell may have gaps between its marks, so its centre is a mean and needn't be a level. Weight in a distant band can pull a mark far out, and the centre too.", "The U lowers the filled states of the shell that it acts on and raises the empty ones, so these figures depend on its size.", "Densities of states are of both spins, and are converged to about 5%, except beside narrow peaks and in dips. Those at the Fermi level are averaged over about 0.1 eV, so beside a steep edge they take in its tail.", "The rest of the states lies in shells that aren't named, such as most elements' outer s, or in no orbital, as between the atoms. Most metals' empty p shells aren't projected on, so their neighbours' counts and shares take in part of that weight.", "The remaining notes are on the crystal's structure and ground state.", "r²SCAN binds monovalent Cu in halides too weakly against divalent Cu and the metal, by 0.3 to 0.5 eV for each Cu atom in our tests against measurement. So it makes the real CuCl, CuBr and CuI unstable, and halides with less Cu too stable.", "r²SCAN+U can choose the wrong magnetic order, or give one to a crystal that really has none."], "caution": "The crystal's structure or ground state is in some doubt; see the notes after the results.", "structure": {"cell": {"a": 12.041, "b": 11.309, "c": 6.321, "beta": 102.02}, "sites": [["Li", "4e", 0, 0.2415, 0.25], ["Cu", "8f", 0.1682, 0.0844, 0.7908], ["Mn", "4e", 0, 0.5915, 0.25], ["Cl", "8f", 0.1186, 0.4195, 0.132], ["Cl", "8f", 0.1233, 0.2577, 0.6225], ["Cl", "8f", 0.1269, 0.0886, 0.1207]], "relaxed_in": "r²SCAN+U (U = 1.7 eV on Mn)", "starting_structure": "a calculated one from the Alexandria database"}, "values": {"filled_shells": {"Cu 3d": {"electrons_per_atom": 9.6, "centre_eV": -1.46, "lower_mark_eV": -3.7, "upper_mark_eV": -0.4}, "Mn 3d": {"electrons_per_atom": 5.2, "centre_eV": -3.47, "lower_mark_eV": -4.9, "upper_mark_eV": -1.4}, "Cl 3p": {"electrons_per_atom": 5.6, "centre_eV": -3.22, "lower_mark_eV": -4.9, "upper_mark_eV": -1.0}}, "states_at_the_fermi_level_per_eV_per_atom": 0.19, "mean_states_per_eV_per_atom_in_ranges_from_the_fermi_level": {"−1.5 to 0 eV": 1.15, "−0.3 to 0 eV": 0.56, "0 to 0.3 eV": 0.18, "0 to 1.5 eV": 0.067}, "shares_at_the_fermi_level_percent": {"Cu 3d": 67, "Cl 3p": 29, "Mn 3d": 1, "the rest": 2}, "states_at_the_fermi_level_per_eV_per_atom_of_its_element": {"Cu 3d": 0.65, "Mn 3d": 0.023, "Cl 3p": 0.093}}, "ground_state": {"method": "r²SCAN+U", "program": "our DFT code", "energy_above_hull_meV_per_atom": 29, "magnetic_order": "ferrimagnetic", "kind_of_order_is_decided_in_this_method": false}, "notes_on_the_results": {"notes": ["Within 1.5 eV of the Fermi level the density of states, per eV and atom and averaged over about 0.1 eV, is highest (1.76) at −0.80 eV. It stays above half of that from −1.73 to −0.28 eV, which reaches beyond those 1.5 eV. Within 1.5 eV of the Fermi level it is lowest (0.000) at the upper end of that range.", "The remaining notes are on the crystal's structure and ground state.", "The magnetic order is undecided, since the lowest states are too close to rank with confidence.", "The electrons with a U may settle in several states, and this is the lowest that a search found in this cell.", "The crystal comes out as a metal with its U, which suits insulators: a U favours moments, and an order of charges or orbitals that would open a gap can be missed."]}, "run_times": {"this_property": ["Our DFT code, r²SCAN+U single point with density of states (20 atoms, 150 k-points, 704-point k-mesh for the density of states, spin-polarised): 3.8 min on 16 vCPUs (Intel Xeon)."]}}